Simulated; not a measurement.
{"formula": "Pr3Ga3Ge2O10S3", "space_group": "P-62c", "property": "an insulator's quasiparticle gap, as photoemission measures it", "method": {"name": "a repeat of G₀W₀, starting from the crystal as relaxed in r²SCAN", "program": "Our DFT code for the ground state", "settings": {"start": "r²SCAN"}, "as_run": ["VASP couldn't repeat G₀W₀ from r²SCAN. VASP has no PAW file for GW of Pr."], "the_first_calculation_in_general": "One step of many-body perturbation theory corrects a starting functional's band edges for screened exchange and correlation. Excitons, phonons and spin–orbit coupling, which usually lower absorption edges, are left out. Started from r²SCAN it averaged 0.1 eV above 24 simple solids' measured gaps, and started from HSE06 0.3, scattering by 0.2. From r²SCAN, shallow filled d levels left gaps too narrow, by 1.4 eV in CuCl and 0.5 in ZnO, probably partly because our basis is incomplete. Our DFT code calculates the quasiparticle levels. Our own scripts extrapolate them in plane waves and k-points, interpolate the corrections onto the crystal's denser bands, and for heavy atoms may estimate spin–orbit coupling from its effect in r²SCAN.", "caveats": ["The starting structure is from Yan et al., Dalton Transactions, 2025, doi:10.1039/d5dt01100k, with one misprinted coordinate corrected.", "Our PAW files hold the 4f electrons of Pr in the core, as those of a trivalent ion, so its 4f moments and levels are left out unless a method treats that shell by name."]}, "structure": {"cell": {"a": 10.102, "c": 7.416}, "sites": [["Pr", "6h", 0.0299, 0.3851, 0.25], ["Ga", "6g", 0.8103, 0, 0], ["Ge", "4f", "1/3", "2/3", 0.008], ["O", "2c", "1/3", "2/3", 0.25], ["O", "6g", 0.177, 0, 0], ["O", "12i", 0.1599, 0.5043, 0.536], ["S", "6h", 0.0183, 0.6925, 0.25]], "relaxed_in": "r²SCAN", "starting_structure": "a measured one, from a paper's table"}, "values": {}, "notes_on_the_results": {"notes": ["VASP couldn't repeat G₀W₀ from r²SCAN. VASP has no PAW file for GW of Pr."]}}